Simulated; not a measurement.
{"formula": "CsTl(SeO4)2", "space_group": "R-3", "property": "orbital make-up of the electronic states", "method": {"name": "r²SCAN, with Löwdin's projections of the states", "program": "our DFT code", "known_error": "In our tests on 61 crystals, our DFT code and VASP agreed within 0.05 eV on a centre and 1 point on a share nine times in ten, but another choice of orbitals often changes a share by 10 to 60% of itself, and typically moves a centre by 0.1 eV, or by 0.3 for an early metal's d and 0.7 for a metal's p."}, "notes": ["Our DFT code projects the states on free atoms' orbitals, made orthogonal by Löwdin's method, and our own script averages over energy, so counts and shares are approximate.", "A shell's centre is the mean energy of the middle 80% of its filled states, over all its element's atoms, and its marks are the means around their 10% and 90% points. Its count includes its share of the bonds, so a formally empty shell has one too.", "What a shell has below the lowest energy that is counted, as in the 2s bands of N, O and F, is left out, so its count can be short.", "Energies are from the valence-band top, and states are counted down to −12 eV, or −17 for Cs 5p and Tl 6s. A shell may have gaps between its marks, so its centre is a mean and needn't be a level. Weight in a distant band can pull a mark far out, and the centre too.", "The shares of the highest filled and the lowest empty state are means over any states that are degenerate with them. Those within 0.3 eV can differ, since a flatter band nearby can outweigh that state.", "The rest of the states lies in shells that aren't named, such as most elements' outer s, or in no orbital, as between the atoms. Most metals' empty p shells aren't projected on, so their neighbours' counts and shares take in part of that weight.", "The empty d shell of Cs isn't projected on, so the other atoms' shares take in part of that weight.", "These states are calculated without spin–orbit coupling, which would split Cs 5p, Se 4p and Tl 6p.", "The remaining notes are on the crystal's structure and ground state.", "The gap in r²SCAN is typically 20 to 30% too narrow, by our tests."], "structure": {"cell": {"a": 5.179, "c": 27.374}, "sites": [["Cs", "3a", 0, 0, 0], ["Tl", "3b", 0, 0, 0.5], ["Se", "6c", 0, 0, 0.2357], ["O", "6c", 0, 0, 0.2949], ["O", "18f", 0.0016, 0.3037, 0.2157]], "relaxed_in": "r²SCAN", "starting_structure": "a calculated one from the Alexandria database"}, "values": {"filled_shells": {"Cs 5p": {"electrons_per_atom": 6.0, "centre_eV": -5.05, "lower_mark_eV": -5.4, "upper_mark_eV": -4.2}, "Tl 6s": {"electrons_per_atom": 0.7, "centre_eV": -5.53, "lower_mark_eV": -9.1, "upper_mark_eV": -2.6}, "Tl 6p": {"electrons_per_atom": 0.7, "centre_eV": -4.04, "lower_mark_eV": -8.4, "upper_mark_eV": -1.6}, "Se 4p": {"electrons_per_atom": 1.4, "centre_eV": -4.92, "lower_mark_eV": -6.5, "upper_mark_eV": -3.0}, "O 2p": {"electrons_per_atom": 4.9, "centre_eV": -1.91, "lower_mark_eV": -6.0, "upper_mark_eV": -0.2}}, "shares_within_0.3_eV_of_the_valence_band_top_percent": {"O 2p": 97, "the rest": 3}, "shares_within_0.3_eV_of_the_conduction_band_bottom_percent": {"O 2p": 37, "Tl 6s": 37, "Se 4p": 1, "the rest": 25}, "shares_of_the_highest_filled_state_percent": {"O 2p": 97, "the rest": 3}, "shares_of_the_lowest_empty_state_percent": {"O 2p": 34, "Tl 6s": 34, "the rest": 31}}, "ground_state": {"method": "r²SCAN", "program": "our DFT code", "energy_above_hull_meV_per_atom": 0, "magnetic_order": "none"}, "notes_on_the_results": {"notes": ["The highest energy at which Cs 5p holds most of the states is −4.96 eV, with no empty range between that and the next filled states."]}, "run_times": {"this_property": ["Our DFT code, r²SCAN single point with density of states (12 atoms, 6×6×6 k-mesh, 13×13×13 k-mesh for the density of states): 80 s on 16 vCPUs (Intel Xeon)."]}}